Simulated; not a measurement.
{"material": "amorphous Hf₀.₆Ti₀.₄O₂ on GaN", "family": "amorphous insulators on GaN and silicon carbide", "design": {"channel": "GaN", "host": "Hf", "guest": "Ti", "share": 0.4, "nitrogen": 0}, "what": "one cell of amorphous Hf₀.₆Ti₀.₄O₂", "formula": "Hf21Ti14O70", "method": "Quenched from the melt with the learned potential PET-MAD, which also gave the vibrations, and relaxed with its cell in r²SCAN (our DFT code). The gap with vibrations is from one snapshot, so its difference from the gap at rest is noisy. A gap is at Γ. It passes over one filled level for every 20 anions, and up to as many empty ones that are spread over fewer than ten atoms. The optical permittivity is from r²SCAN in VASP.", "check_against_measurements": {"summary": "Barriers for holes were compared with 18 photoemission values from three groups, mostly of simple oxides on GaN. A change of insulator within one group's values was 0.63 eV off, against 1.03 eV for predicting no change, but among the metal oxides alone it was hardly better than predicting no change. Barriers for electrons failed the same check (1.6 eV off, no better than no change), and oxynitrides, the interface's own dipole and the other properties are unchecked.", "properties": {"barrier for holes": {"bar": "missed, with an error in a change of 0.63 eV, where 0.5 was allowed and predicting no change gives 1.03", "least_change_taken_as_resolved": "0.65 eV"}}, "failed": {"barrier for electrons": "an error in a change of 1.63 eV, against a bar of 0.50 and 1.60 for predicting no change"}}, "known_limit": "Against 12 measured cases on GaN and SiC, ten of this method's conduction edges were within about 0.8 eV, as often high as low. MgO's was about 3 eV too low, and that of an oxide of Al and Ti 1.5 eV too high. So a change in the barrier for electrons between insulators was no better than predicting none.", "caveats": ["By our own rule, a cell is partly crystallised if its cations' strongest Bragg peak is over half a perfect crystal's. Glassy ones have 0.15 to 0.4 of it, and some lie between.", "The hybrid's gaps of these glasses can miss those of real films by about 2 eV either way. Silica's is 9.9 eV against a measured 8.9 (Afanas'ev and Stesmans, 2000), and MgO's barriers on GaN are 2.3 eV for holes and 0.1 for electrons, against a measured 1.2 and 2.8 (Supardan and colleagues, 2019)."], "quench_ps": 14.4, "partly_crystallised": false, "density_g_cm3": 6.493, "optical_permittivity_zz": 4.227, "gap_ev": {"r2scan": 3.709, "hse06": 4.939, "dielectric_dependent_pbe0": 5.578, "dielectric_dependent_pbe0_with_vibrations": 5.086}, "cations": {"Hf": {"anions_around": 6.286, "median_bond_angstrom": 2.095}, "Ti": {"anions_around": 5.286, "median_bond_angstrom": 1.923}}, "largest_force_left_ev_angstrom": 0.046, "structure_from_learned_potential": {"lattice_angstrom": [[11.239, 0.0, 0.0], [0.0, 11.239, 0.0], [0.0, 0.0, 11.239]], "sites_fractional": [["O", 0.8149, 0.0153, 0.1318], ["O", 0.0516, 0.7541, 0.5415], ["O", 0.8463, 0.6347, 0.9672], ["O", 0.2156, 0.9861, 0.9904], ["O", 0.6239, 0.1504, 0.1274], ["O", 0.0697, 0.199, 0.8041], ["Hf", 0.548, 0.4481, 0.7039], ["Hf", 0.951, 0.4016, 0.4644], ["Ti", 0.1291, 0.0476, 0.8628], ["Hf", 0.603, 0.0804, 0.2896], ["Hf", 0.2024, 0.8347, 0.0965], ["Hf", 0.4159, 0.7768, 0.6312], ["Hf", 0.9299, 0.7957, 0.4239], ["O", 0.9031, 0.3934, 0.8613], ["O", 0.281, 0.8208, 0.5114], ["O", 0.1526, 0.4711, 0.8827], ["Hf", 0.7506, 0.4882, 0.9078], ["O", 0.7183, 0.5322, 0.7234], ["O", 0.0057, 0.6846, 0.2935], ["Ti", 0.1002, 0.757, 0.7864], ["O", 0.3891, 0.3871, 0.7436], ["O", 0.5873, 0.8401, 0.9398], ["Ti", 0.1172, 0.5665, 0.268], ["Hf", 0.6705, 0.0005, 0.0114], ["O", 0.8644, 0.1252, 0.7612], ["O", 0.7448, 0.7934, 0.0948], ["O", 0.3828, 0.6163, 0.5207], ["O", 0.0857, 0.5173, 0.4348], ["O", 0.2289, 0.9047, 0.2533], ["O", 0.4444, 0.3077, 0.0953], ["Ti", 0.6246, 0.8058, 0.2389], ["Hf", 0.906, 0.215, 0.9218], ["O", 0.8335, 0.2458, 0.5279], ["Ti", 0.0355, 0.4782, 0.7651], ["O", 0.6263, 0.6217, 0.9283], ["O", 0.5761, 0.9356, 0.1611], ["O", 0.464, 0.611, 0.7339], ["O", 0.8097, 0.533, 0.1982], ["Hf", 0.9286, 0.1152, 0.3957], ["O", 0.3994, 0.446, 0.2955], ["O", 0.2388, 0.6624, 0.1423], ["O", 0.0052, 0.0782, 0.9929], ["O", 0.4638, 0.7951, 0.3306], ["Ti", 0.6773, 0.2687, 0.4586], ["O", 0.847, 0.601, 0.4891], ["O", 0.7375, 0.1639, 0.9424], ["O", 0.0433, 0.2389, 0.4675], ["Hf", 0.1911, 0.6438, 0.5274], ["O", 0.7999, 0.7655, 0.7641], ["O", 0.7845, 0.734, 0.3024], ["Hf", 0.5751, 0.2515, 0.989], ["O", 0.9951, 0.6316, 0.7597], ["O", 0.9487, 0.0378, 0.5656], ["Ti", 0.1823, 0.5526, 0.0308], ["O", 0.4301, 0.0737, 0.3185], ["O", 0.1442, 0.7284, 0.9329], ["O", 0.1819, 0.4332, 0.144], ["O", 0.945, 0.9464, 0.3315], ["O", 0.2418, 0.6373, 0.3498], ["O", 0.4097, 0.8704, 0.7822], ["Hf", 0.9768, 0.1978, 0.6454], ["O", 0.8108, 0.8426, 0.5514], ["O", 0.3699, 0.8388, 0.0183], ["O", 0.4674, 0.9393, 0.5395], ["O", 0.5976, 0.3571, 0.5622], ["O", 0.3472, 0.5772, 0.9535], ["Hf", 0.8226, 0.3462, 0.1942], ["Ti", 0.7506, 0.5733, 0.3528], ["Hf", 0.4276, 0.6122, 0.3463], ["Ti", 0.1032, 0.2854, 0.2008], ["O", 0.5656, 0.2681, 0.3263], ["O", 0.9968, 0.3847, 0.2823], ["Hf", 0.478, 0.6952, 0.0026], ["Ti", 0.7354, 0.7648, 0.9242], ["O", 0.0342, 0.5826, 0.1005], ["Hf", 0.8931, 0.6913, 0.1388], ["O", 0.246, 0.2483, 0.2579], ["Hf", 0.3044, 0.5315, 0.7798], ["O", 0.0108, 0.8455, 0.1085], ["O", 0.9534, 0.2925, 0.0842], ["O", 0.7828, 0.406, 0.3785], ["Hf", 0.8438, 0.9483, 0.7177], ["O", 0.5317, 0.6699, 0.1688], ["O", 0.0312, 0.1339, 0.2394], ["Hf", 0.745, 0.6784, 0.6241], ["O", 0.2743, 0.0605, 0.7986], ["O", 0.1691, 0.5047, 0.6577], ["O", 0.6596, 0.916, 0.3647], ["O", 0.5063, 0.0804, 0.9356], ["O", 0.9728, 0.3849, 0.6414], ["O", 0.7968, 0.928, 0.9007], ["Ti", 0.3782, 0.9732, 0.8977], ["O", 0.6793, 0.9868, 0.6791], ["O", 0.7937, 0.1931, 0.3011], ["O", 0.7147, 0.3756, 0.0517], ["Ti", 0.6275, 0.9391, 0.5365], ["Ti", 0.4105, 0.2957, 0.2505], ["Hf", 0.3522, 0.9206, 0.3772], ["O", 0.0471, 0.9174, 0.7845], ["O", 0.6469, 0.1068, 0.4736], ["O", 0.5954, 0.7623, 0.5889], ["O", 0.6096, 0.3719, 0.8523], ["O", 0.2414, 0.7086, 0.7097], ["O", 0.6033, 0.5881, 0.397], ["Ti", 0.9656, 0.0029, 0.1428]]}, "structure_after_r2scan": {"lattice_angstrom": [[11.23, -0.248, 0.223], [-0.248, 11.038, 0.174], [0.223, 0.174, 11.439]], "sites_fractional": [["O", 0.8178, 0.0161, 0.1268], ["O", 0.0515, 0.7703, 0.5281], ["O", 0.8424, 0.6329, 0.9653], ["O", 0.2164, 0.9782, 0.99], ["O", 0.6498, 0.1725, 0.1322], ["O", 0.0781, 0.2043, 0.7992], ["Hf", 0.5398, 0.4386, 0.7023], ["Hf", 0.9628, 0.3935, 0.4562], ["Ti", 0.1367, 0.0556, 0.8665], ["Hf", 0.6253, 0.0828, 0.2896], ["Hf", 0.2019, 0.8275, 0.1008], ["Hf", 0.4117, 0.7825, 0.6304], ["Hf", 0.9249, 0.7909, 0.4231], ["O", 0.8961, 0.3957, 0.857], ["O", 0.2809, 0.8298, 0.5082], ["O", 0.1369, 0.4799, 0.8745], ["Hf", 0.7419, 0.4885, 0.8993], ["O", 0.7103, 0.53, 0.7211], ["O", 0.998, 0.6884, 0.2867], ["Ti", 0.1032, 0.7622, 0.7962], ["O", 0.3753, 0.3814, 0.7424], ["O", 0.5885, 0.8404, 0.9476], ["Ti", 0.1081, 0.5753, 0.2722], ["Hf", 0.6772, 0.0014, 0.0099], ["O", 0.8701, 0.1284, 0.7622], ["O", 0.7441, 0.7897, 0.0925], ["O", 0.3753, 0.6239, 0.523], ["O", 0.063, 0.5431, 0.4478], ["O", 0.2433, 0.8995, 0.2496], ["O", 0.4434, 0.2903, 0.1103], ["Ti", 0.6263, 0.8049, 0.2395], ["Hf", 0.9059, 0.219, 0.9255], ["O", 0.8413, 0.2354, 0.5251], ["Ti", 0.0288, 0.483, 0.7555], ["O", 0.6205, 0.622, 0.9247], ["O", 0.5845, 0.9434, 0.1662], ["O", 0.4633, 0.6064, 0.7274], ["O", 0.7924, 0.5255, 0.1986], ["Hf", 0.9363, 0.1103, 0.3992], ["O", 0.4099, 0.4353, 0.3078], ["O", 0.2277, 0.6459, 0.1453], ["O", 0.0165, 0.0914, 0.996], ["O", 0.4681, 0.7954, 0.3339], ["Ti", 0.6898, 0.2684, 0.4654], ["O", 0.831, 0.6176, 0.4885], ["O", 0.7323, 0.1688, 0.9335], ["O", 0.0547, 0.238, 0.4634], ["Hf", 0.1855, 0.655, 0.5267], ["O", 0.7938, 0.7679, 0.763], ["O", 0.7793, 0.7304, 0.2937], ["Hf", 0.5683, 0.2503, 0.9909], ["O", 0.9949, 0.64, 0.7519], ["O", 0.9563, 0.0365, 0.5705], ["Ti", 0.173, 0.5365, 0.0258], ["O", 0.4456, 0.0908, 0.3186], ["O", 0.1402, 0.7257, 0.9392], ["O", 0.1862, 0.3841, 0.0895], ["O", 0.9451, 0.9462, 0.3286], ["O", 0.2423, 0.6323, 0.3526], ["O", 0.4111, 0.8718, 0.7838], ["Hf", 0.9898, 0.1985, 0.6466], ["O", 0.8081, 0.8505, 0.5491], ["O", 0.3681, 0.8316, 0.0198], ["O", 0.4701, 0.9422, 0.5361], ["O", 0.6021, 0.3507, 0.5652], ["O", 0.339, 0.5749, 0.9495], ["Hf", 0.7676, 0.3297, 0.1902], ["Ti", 0.746, 0.5688, 0.3557], ["Hf", 0.4239, 0.6068, 0.3519], ["Ti", 0.1316, 0.2829, 0.2119], ["O", 0.6005, 0.2824, 0.3178], ["O", 0.0497, 0.4035, 0.2869], ["Hf", 0.4743, 0.6901, 0.007], ["Ti", 0.7348, 0.7647, 0.9257], ["O", 0.03, 0.5646, 0.1083], ["Hf", 0.8867, 0.6809, 0.1343], ["O", 0.2601, 0.244, 0.283], ["Hf", 0.2997, 0.5303, 0.7765], ["O", 0.0107, 0.848, 0.1096], ["O", 0.8996, 0.2887, 0.0879], ["O", 0.799, 0.4029, 0.3789], ["Hf", 0.8422, 0.9527, 0.7134], ["O", 0.523, 0.6702, 0.1716], ["O", 0.0354, 0.1395, 0.2364], ["Hf", 0.7348, 0.6844, 0.6257], ["O", 0.288, 0.0739, 0.8089], ["O", 0.1684, 0.5073, 0.6542], ["O", 0.6663, 0.9149, 0.3642], ["O", 0.5081, 0.0743, 0.9522], ["O", 0.9712, 0.3835, 0.6346], ["O", 0.8004, 0.931, 0.899], ["Ti", 0.3796, 0.9705, 0.9003], ["O", 0.6808, 0.9893, 0.676], ["O", 0.7993, 0.1762, 0.3104], ["O", 0.6843, 0.3921, 0.0448], ["Ti", 0.6315, 0.9414, 0.5353], ["Ti", 0.426, 0.2812, 0.2653], ["Hf", 0.3606, 0.9247, 0.3729], ["O", 0.0581, 0.9246, 0.79], ["O", 0.6401, 0.1073, 0.4736], ["O", 0.5899, 0.7655, 0.5874], ["O", 0.5946, 0.3659, 0.8495], ["O", 0.2385, 0.7144, 0.7104], ["O", 0.5977, 0.5806, 0.3996], ["Ti", 0.9682, 0.0063, 0.1422]]}, "run_times": ["r²SCAN and HSE06 on the channel's crystal in our DFT code (4 atoms): 11 s on 16 vCPUs (Intel Xeon).", "melt, quench and vibrations of the glass with PET-MAD, 6 runs (105 atoms): 1,919 to 3,175 s each on 4 vCPUs (AMD EPYC).", "r²SCAN relaxation of the glass in our DFT code, 6 runs (105 atoms): 136 to 359 s each on 16 vCPUs (AMD EPYC).", "levels of the glass in our DFT code, once with HSE06 and twice with dielectric-dependent PBE0, 6 runs (105 atoms): 445 to 846 s each on 16 vCPUs (AMD EPYC, Intel Xeon).", "melt and quench of the insulator on the channel with PET-MAD, 10 runs (282 atoms): 1,068 to 2,437 s each on 16 vCPUs (AMD EPYC, Intel Xeon).", "r²SCAN relaxation of the stack in our DFT code, 10 runs (372 atoms): 495 to 902 s each on 16 vCPUs (AMD EPYC, Intel Xeon)."]}